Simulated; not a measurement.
{"formula": "Nb13Ru3", "space_group": "Amm2", "property": "Mössbauer parameters", "of": {"nucleus": "99Ru"}, "method": {"name": "r²SCAN", "program": "dft", "known_error": "In our tests its isomer shifts missed 11 measured ones by 0.06 mm/s on average, of a range of 1.9."}, "notes": ["The parameters are for atoms at rest. Velocities are for the γ ray of 89.4 keV. The coupling is eQVzz, for the excited level's tabulated quadrupole moment Q of +231 mb (Stone, IAEA, INDC(NDS)-0833, 2021). A site's number counts its element's sites in the structure's order.", "The isomer shift is against Ru metal, from the density at the nucleus by a straight line that is fitted to the measured shifts of 11 sites. Four of those are complex ions, which we calculated in salts of our own choice. We haven't compared this nucleus's calculated couplings with measured ones."], "values": {"sites": {"Ru1": {"isomer_shift_mm_per_s": 0.02, "quadrupole_coupling_mm_per_s": -0.06, "Vzz_1e21_V_per_m2": -0.77, "asymmetry": 0.76, "Vzz_axis": "along b"}, "Ru2": {"isomer_shift_mm_per_s": 0.0, "quadrupole_coupling_mm_per_s": 0.54, "Vzz_1e21_V_per_m2": 7.0, "asymmetry": 0.02, "Vzz_axis": "along a"}}, "mean_isomer_shift_mm_per_s": 0.01}, "structure": {"cell": {"a": 6.499, "b": 9.167, "c": 9.173}, "sites": [["Nb", "2a", 0, 0, 0], ["Nb", "2a", 0, 0, 0.4894], ["Nb", "2b", 0.5, 0, 0.0004], ["Nb", "4c", 0.2528, 0, 0.7461], ["Nb", "4d", 0, 0.2472, 0.2455], ["Nb", "4e", 0.5, 0.2392, 0.2505], ["Nb", "8f", 0.2532, 0.2461, 0.4973], ["Ru", "2b", 0.5, 0, 0.5108], ["Ru", "4c", 0.2462, 0, 0.2443]], "relaxed_in": "r²SCAN", "starting_structure": "a calculated one from the Alexandria database"}, "ground_state": {"method": "r²SCAN", "program": "dft", "energy_above_hull_meV_per_atom": 29, "magnetic_order": "none"}, "notes_on_the_results": {"notes": ["At Ru1, a coarser mesh of k-points changes the quadrupole coupling by 0.01 mm/s.", "By Löwdin's projections, Ru1's d orbitals hold 7.23 electrons, and dxy + dx²−y² − (dxz + dyz)/2 − dz² is −0.03, with z along the axis of Vzz; Ru2's d orbitals hold 7.26 electrons, and dxy + dx²−y² − (dxz + dyz)/2 − dz² is +0.03, with z along the axis of Vzz. These counts move charge from anions to cations, so they compare only between sites with like neighbours, and to about 0.03 electron. A positive imbalance makes Vzz more positive, but uneven p orbitals, which aren't counted, often outweigh it."]}, "run_times": {"this_property": ["r²SCAN single point with electric field gradients, 2 runs (16 atoms): 18 s (320 k-points) and 46 s (700 k-points) on 16 vCPUs.", "r²SCAN single point (16 atoms, 320 k-points): 36 s on 16 vCPUs (Intel Xeon).", "Together these used 27 vCPU-minutes."]}}